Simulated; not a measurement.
{"formula": "CaSi(PO4)2", "space_group": "P-3", "property": "band gap", "method": {"name": "HSE06, without phonons or spin–orbit coupling, but for the values that name the coupling", "program": "dft"}, "values": {"band_gap_eV": 7.9, "gap_type": "indirect", "valence_top_at": "A", "conduction_bottom_at": "Γ", "least_direct_gap_eV": 8.3, "least_direct_gap_at": "Γ", "band_gap_with_spin_orbit_eV": 7.89}, "structure": {"cell": {"a": 4.666, "c": 6.802}, "sites": [["Ca", "1a", 0, 0, 0], ["Si", "1b", 0, 0, 0.5], ["P", "2d", "1/3", "2/3", 0.2708], ["O", "2d", "1/3", "2/3", 0.0497], ["O", "6g", 0.0589, 0.3258, 0.3435]], "relaxed_in": "r²SCAN", "starting_structure": "a calculated one from the Alexandria database"}, "ground_state": {"method": "r²SCAN", "program": "dft", "energy_above_hull_meV_per_atom": 54, "band_gap_eV": 6.79, "magnetic_order": "none"}, "notes_on_the_results": {"notes": ["The gap with spin–orbit coupling is HSE06's, less the 0.01 eV that the coupling takes from the gap in r²SCAN on this structure."], "on_the_method": {"known_error": "In our tests on 19 crystals other than halides to which it gave over 6 eV, HSE06 missed the measured gap, mostly an edge of absorption, by 0.65 eV on average, and was usually too narrow."}}, "run_times": {"this_property": ["HSE06 single point with band energies (12 atoms, 48 k-points, bands at 3 k-points): 11 s on 16 vCPUs (AMD EPYC).", "r²SCAN+SOC single point with band energies (12 atoms, 81 k-points, with a search for the band edges over many further k-points): 9 s on 16 vCPUs (AMD EPYC).", "Together these used 5.3 vCPU-minutes.", "Of these, the runs added for a study of the band edges with spin–orbit coupling (methods run: r²SCAN+SOC) used 2.4 vCPU-minutes.", "A calculation may also rest on runs that weren't added for it."]}}